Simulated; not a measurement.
{"formula": "MnPt7Sb2", "space_group": "I4/mmm", "property": "plasma frequency and Fermi velocity", "method": {"name": "r²SCAN", "program": "The DFT code and BoltzTraP2 26.3.1", "known_error": "In our tests on 28 metals, its plasma frequencies missed the measured ones by 13% in the median and were mostly too high, most of all in the magnets Fe and FeSn, at 1.7 and 2.6 times the measured."}, "notes": ["BoltzTraP2 interpolated the bands from 2604 irreducible k-points. The sums over the Fermi surface are at 300 K, without spin–orbit coupling. The plasma frequency is Drude's, unscreened. All electrons are taken to have one mean free path λ, which isn't calculated. Correlations that make electrons heavier are left out.", "These are the figures of the magnetic order that is given, and can change much with that order.", "The remaining notes are on the crystal's structure and ground state.", "r²SCAN can give a metal moments that are too large, or that the real one lacks, and can choose the wrong order."], "caution": "The crystal's structure or ground state is in some doubt; see the notes after the results.", "structure": {"cell": {"a": 3.94, "c": 22.672}, "sites": [["Mn", "2a", 0, 0, 0], ["Pt", "2b", 0, 0, 0.5], ["Pt", "4d", 0, 0.5, 0.25], ["Pt", "8g", 0, 0.5, 0.0867], ["Sb", "4e", 0, 0, 0.3328]], "relaxed_in": "r²SCAN", "starting_structure": "a calculated one from the Alexandria database"}, "values": {"plasma_frequency_eV": 4.17, "rms_fermi_velocity_1e5_m_per_s": 5.07, "resistivity_times_mean_free_path_1e-16_ohm_m2": 15.9, "lowest_plasma_frequency_eV": 3.95, "highest_plasma_frequency_eV": 4.28, "resistivity_times_mean_free_path_along_best_axis_1e-16_ohm_m2": 15.4, "resistivity_times_mean_free_path_along_worst_axis_1e-16_ohm_m2": 17.0}, "ground_state": {"method": "r²SCAN", "program": "dft", "energy_above_hull_meV_per_atom": 12, "magnetic_order": "antiferromagnetic", "kind_of_order_is_decided_in_this_method": false}, "notes_on_the_results": {"notes": ["The plasma frequency is 4.28 eV in the ab plane and 3.95 along c, with a root mean square of 4.17. On their own k-mesh, these sums have 0.46 states per eV and atom at the Fermi level.", "The resistivity times λ is 15.4 × 10⁻¹⁶ Ω m² in the ab plane and 17.0 along c, with a harmonic mean of 15.9.", "The remaining notes are on the crystal's structure and ground state.", "The magnetic order is undecided, since the lowest states are too close to rank with confidence."]}, "run_times": {"this_property": ["r²SCAN single point with band energies, 29 runs (20 atoms, 392 k-points, spin-polarised): from 41 s (bands at 36 k-points) to 3.7 min (bands at 260 k-points) on 16 vCPUs, summing to 54 min.", "BoltzTraP2, band interpolation and Boltzmann transport, 6 runs (20 atoms): from 5 s (28 bands, 77 irreducible k-points) to 62 s (28 bands, 2,604 irreducible k-points) on 4 vCPUs (Intel Xeon), summing to 1.8 min.", "Together these used 15 vCPU-hours."]}}